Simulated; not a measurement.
{"subject": "Segregation of Mn in place of Ti to the coincidence interface of C54 TiSi2(001) with two sheets of graphene", "series": ["Guests in place of Ti at the coincidence interface of C54 TiSi2(001) with two sheets of graphene, in which the guest changes", "Mn in place of Ti at the interfaces of TiSi2 (C54), in which the other material or the faces that meet changes"], "method": "Plane-wave PAW r²SCAN+rVV10, at a cutoff of 480 eV, with no spin–orbit coupling, zero-point energy or entropy. The periodic cell has 111 sites and one guest for every 0.59 nm² of the interface, 8.2 Å from its images. Its size is fixed, and its second interface, whose atoms are held, is 16.0 Å away across the TiSi2. The learned potential PET-OMAT proposed forms at the interface from 52 starts. r²SCAN+rVV10 relaxed 3 of those forms, mostly the likeliest to be lowest. The perfect crystal, in a cell of 96 sites, was searched likewise. Throughout, the perfect crystal included, the guest replaces one Ti atom. It may prefer another sort of site, which isn't compared here. A guest beside a vacancy wasn't tried, and a large one may lie lower there. Nor was it tried on the sites of the C or inside that, where it may lie lower. Relaxations ran to 0.015 eV/Å, looser than the program's default, on 6 k-points with a Gaussian smearing of 0.25 eV. Each energy is a single point on 41 k-points, at a smearing of 0.15 eV, with a search for lower electronic states, extrapolated to no smearing. In those the program solves a few k-points and interpolates to the rest, which isn't its default, and the search's trials take a coarser mesh. The other cells' meshes are about as dense. The other methods are such single points on r²SCAN+rVV10's lowest structures, scaled to their own volume of TiSi2: rev-vdW-DF2 (390 eV, lengths × 1.0059) and RPBE+D4 (390 eV, lengths × 0.9936). Neighbours are an element's atoms up to 1.25 times as far as its nearest. A segregation energy is a form's energy less that of the guest's lowest form in the perfect crystal, so a negative one means that the interface binds it. Whether the guest would dissolve or precipitate isn't tested.", "known_errors": "In our tests on 6 cases at interfaces, twice the area moved the lowest segregation energy by 0.04 eV on average (8% of the mean size, and at most 0.11 eV), and the change in the work of separation by 0.07 eV on average (8% of the mean size, and at most 0.18 eV). Harder searches on other potentials found a form over 0.05 eV lower, in the bulk or at the interface, in none of 20 random cases, and on the faces in 4 of 20. None of those tests had a compound wire or SiO2. ", "lab_check": "Too few measurements could be compared to pass or fail our segregation energies at interfaces. Against the only one, a loosely measured enthalpy at Al's interface with Al₂O₃, r²SCAN bound the guest too weakly, by 57% of the measured size.", "clean_interface": {"method": "r²SCAN+rVV10", "surface_cells_of_wire_and_partner": [1, 4], "angle_between_their_shortest_lattice_vectors_deg": 0.1, "wire_strain_percent": 0, "partner_principal_strains_percent": [-2.8, -3.4], "wire_thickness_A": 16.0, "partner_thickness_A": 6.6, "wire_atoms_in_a_full_layer": 9, "wire_atoms_added_at_the_interface": 0, "wires_outer_layers": [{"atoms": 1, "spacing_from_the_partners_first_layer_A": 2.15}, {"atoms": 8, "spacing_from_the_partners_first_layer_A": 3.26}], "pairs_across_the_interface": {"Si-C": {"shortest_A": 3.19}, "Ti-C": {"shortest_A": 2.44, "within_2.83_A": {"pairs_per_nm2": 10.2, "mean_A": 2.48}}}, "parted_face": "The faces keep the interface's own arrangement or number of atoms, so they aren't both perfect.", "work_of_adhesion_against_a_perfect_face_J_m2": 0.44, "work_of_parting_one_layer_within_the_wire_J_m2": 3.76, "found_by": "learned potentials' searches over translations and the number of the wire's formula units, with the lowest forms relaxed in r²SCAN+rVV10. The orientation and termination were chosen, and the interface was kept sharp.", "antisites": "The clean interface already has Si on a site of the crystal's Ti (2.0 Å from the plane). Sites here are named by their atoms in the clean cell. So a guest or vacancy in such an atom's place is really on the other sublattice, and its binding includes that antisite's removal, while the other element in its place restores the crystal's order."}, "in_the_perfect_crystal": [{"form": "in place of Ti", "r²SCAN+rVV10": {"site_without_the_guest": {"neighbours": "10 Si at a mean 2.66 Å and 4 Ti at a mean 3.19 Å", "Voronoi_volume_A3": 14.0}, "guest_to_neighbours_A": {"Si": [2.49, 2.49, 2.5, 2.5, 2.74, 2.74, 2.74, 2.74, 2.78, 2.79], "Ti": [3.19, 3.19, 3.2, 3.2]}, "guest_Voronoi_volume_A3": 13.7, "largest_move_of_the_host_A": 0.05, "guest_Bader_charge_e": 0.35, "guest_Hirshfeld_moment_muB": 2.32}, "rev-vdW-DF2": {"guest_Hirshfeld_moment_muB": 0.0}, "RPBE+D4": {"guest_Hirshfeld_moment_muB": 0.0}}], "at_the_interface": [{"form": "in place of Ti, 1.6 Å from the plane", "such_places_per_nm2": 1.7, "r²SCAN+rVV10": {"site_without_the_guest": {"neighbours": "7 Si at a mean 2.59 Å, 6 C at a mean 3.51 Å and 3 Ti at a mean 3.24 Å", "Voronoi_volume_A3": 16.2}, "guest_to_neighbours_A": {"Si": [2.36, 2.4, 2.44, 2.45, 2.49, 2.62, 2.66], "Ti": [3.03, 3.06, 3.34]}, "guest_Voronoi_volume_A3": 15.2, "largest_move_of_the_host_A": 0.17, "guest_Bader_charge_e": 0.29, "guest_Hirshfeld_moment_muB": 2.58, "segregation_energy_eV": -0.62}, "rev-vdW-DF2": {"guest_Hirshfeld_moment_muB": 1.6}, "RPBE+D4": {"guest_Hirshfeld_moment_muB": 1.51}}, {"form": "in place of Ti, 3.8 Å from the plane (the tightest site)", "such_places_per_nm2": 1.7, "r²SCAN+rVV10": {"site_without_the_guest": {"neighbours": "10 Si at a mean 2.62 Å and 4 Ti at a mean 3.19 Å", "Voronoi_volume_A3": 13.4}, "guest_to_neighbours_A": {"Si": [2.45, 2.46, 2.49, 2.54, 2.55, 2.58, 2.59, 2.6, 2.81, 2.82], "Ti": [3.12, 3.14, 3.22, 3.31]}, "guest_Voronoi_volume_A3": 12.9, "largest_move_of_the_host_A": 0.11, "guest_Bader_charge_e": 0.27, "guest_Hirshfeld_moment_muB": 2.1, "segregation_energy_eV": -0.08}}, {"form": "in place of Ti, 3.7 Å from the plane", "such_places_per_nm2": 1.7, "r²SCAN+rVV10": {"site_without_the_guest": {"neighbours": "11 Si at a mean 2.76 Å and 4 Ti at a mean 3.25 Å", "Voronoi_volume_A3": 15.1}, "guest_to_neighbours_A": {"Si": [2.47, 2.48, 2.51, 2.68, 2.76, 2.77, 2.78, 2.78, 2.86], "Ti": [3.15, 3.16, 3.27, 3.38]}, "guest_Voronoi_volume_A3": 14.9, "largest_move_of_the_host_A": 0.2, "guest_Bader_charge_e": 0.43, "guest_Hirshfeld_moment_muB": 2.8, "segregation_energy_eV": 0.02}}], "lowest_form": {"segregation_energy_eV": {"r²SCAN+rVV10": -0.62, "rev-vdW-DF2": -0.4, "RPBE+D4": -0.18}, "agreement": "The methods agree on the sign. In r²SCAN+rVV10, rev-vdW-DF2 and RPBE+D4 the interface binds the guest. They span 0.44 eV, or 71% of the largest."}, "cohesion": {"method": "The cell is parted between its two materials by 13 Å of vacuum, with a dipole correction, and relaxed. The change in the work of separation is the guest's energy on the faces less that in its lowest form at the interface (Rice and Wang's measure), so a positive one strengthens it and a negative one embrittles it. This is ideal brittle parting, with no plasticity, and it matters only as far as the guest gathers there. r²SCAN+rVV10 relaxed 4 of the potential's forms on the faces. The two materials stay joined at the cell's second interface.", "lab_check": "This sort missed its lab check, of the sign of a guest's effect on adhesion. With the guest in the lowest form that counted on either face, r²SCAN (in some cases r²SCAN+rVV10) had the right sign in 12 of 13 cases where it lowers a measured adhesion, and in 6 of 11 where it raises one (3 of 11 before we found values on oxides' faces unsound, and stopped counting them). With the guest kept on the wire's face those were 9 of 13 and 9 of 11. Most of the measurements are loose, and a bare face can be far more reactive than a real one.", "doubts": ["Some of these results are doubtful; see the notes after them."], "with_the_guest_on_the_face_of_the_wire": {"form": "in place of Ti, 0.2 Å beneath the outermost plane of the face of TiSi2", "r²SCAN+rVV10": {"site_without_the_guest": {"neighbours": "6 Si at a mean 2.65 Å and 3 Ti at a mean 3.00 Å"}, "guest_to_neighbours_A": {"Si": [2.46, 2.48, 2.51, 2.62, 2.85, 2.95], "Ti": [2.72, 3.11, 3.22]}, "largest_move_of_the_host_A": 0.19, "guest_Bader_charge_e": 0.47, "guest_Hirshfeld_moment_muB": 3.59, "change_in_work_function_eV": 0.02, "segregation_energy_eV": -1.03}, "rev-vdW-DF2": {"guest_Hirshfeld_moment_muB": 3.07}, "RPBE+D4": {"guest_Hirshfeld_moment_muB": 3.03}, "change_in_work_of_separation_eV_per_guest": {"r²SCAN+rVV10": -0.41, "rev-vdW-DF2": -0.13, "RPBE+D4": -0.16}, "at_this_coverage": {"r²SCAN+rVV10": {"J_m2": -0.11, "percent_of_the_clean_work": -20.0}}, "agreement": "The methods agree on the sign. In r²SCAN+rVV10, rev-vdW-DF2 and RPBE+D4 it lowers the work of this parting, which may not be the easiest. They span 0.28 eV, or 68% of the largest.", "on_another_form": "In rev-vdW-DF2 and RPBE+D4 the change is that of another of r²SCAN+rVV10's forms there, which lies lower in those methods."}, "with_the_guest_on_the_face_of_the_other_material": "No form there counted, so there's no value, though that parting may be the easier one.", "notes_on_the_results": {"doubts": ["So its faces are metastable, and the value of a guest that disturbs them is unsure by up to about 0.4 eV."]}}, "structure": {"about": "The lowest form at the interface, relaxed in r²SCAN+rVV10, in Å, from the guest outwards. The interface is normal to z.", "cell": [[7.103, 4.125, 0.0], [-7.145, 4.125, 0.0], [0.772, -0.391, 22.646]], "atoms": "Mn 0.00 0.00 0.00; Si -0.02 1.33 -1.95; Si 0.04 -1.39 -1.96; Si -0.12 2.43 0.20; Si -1.03 -2.22 -0.05; Si 2.14 -1.23 0.31; Si -2.26 1.26 0.36; Si 2.34 1.22 0.28; Ti -2.42 -0.15 -1.82; Ti 2.36 -0.08 -1.95; Ti -2.88 -1.09 1.28; C -0.44 0.16 3.54; C 0.74 -0.53 3.60; C -1.63 -0.53 3.40; Si 2.28 2.50 -1.92; C -0.46 1.53 3.56; Si -2.42 2.55 -1.84; C 1.93 0.16 3.57; C 0.75 -1.91 3.56; C -1.62 -1.90 3.31; C 0.73 2.22 3.55; Si 1.11 0.57 -4.06; Si -1.21 -0.77 -4.01; C 1.91 1.53 3.51; C -0.43 -2.60 3.41; Ti -0.04 4.04 -1.75; C -2.82 0.16 3.43; C -1.65 2.22 3.50; Ti 4.62 -0.20 0.28; Ti -1.24 1.95 -4.04; C 3.12 -0.53 3.50; Ti 1.18 -2.17 -4.02; C -2.83 1.54 3.53; Si -4.81 -0.10 -0.08; C 1.94 -2.59 3.60; C 0.72 3.60 3.50; C 3.10 2.22 3.37; C 3.13 -1.90 3.59; Si 4.67 1.21 -1.89; Si -4.71 1.45 -1.88; C -4.01 -0.53 3.43; Si 1.16 3.38 -3.99; C 4.30 0.15 3.30; Si -3.64 0.55 -4.00; Si 3.60 -0.79 -4.04; C 4.29 1.53 3.25; Ti 3.53 1.96 -4.02; C -5.20 0.16 3.53; Si -1.25 0.56 -6.15; Si 1.20 -0.78 -6.15; C 5.49 -0.54 3.36; Ti 1.15 1.97 -6.15; Ti -1.21 -2.17 -6.13; C -0.43 0.19 6.75; C -0.42 -1.19 6.73; C 0.76 0.87 6.79; C -1.62 0.87 6.73; C 1.94 0.19 6.80; C 0.77 -1.88 6.79; Si 3.50 0.56 -6.14; Si -1.20 3.36 -6.14; Si 5.90 0.56 -3.96; Si -3.56 -0.77 -6.13; C -1.61 -1.88 6.70; C 1.95 -1.19 6.82; C 0.75 2.25 6.79; C -1.63 2.25 6.75; C -2.81 0.19 6.73; C -2.80 -1.19 6.72; C -0.44 2.94 6.76; Ti -3.60 1.95 -6.15; C 6.68 0.16 3.40; C 3.13 0.87 6.77; C 0.78 -3.25 6.79; C 1.93 2.94 6.79; C 3.14 -1.88 6.81; C 3.12 2.25 6.76; C -3.99 0.87 6.79; C 4.32 0.19 6.74; C 4.33 -1.19 6.76; Ti -0.03 -0.10 -8.27; C -5.18 0.19 6.81; Si -6.01 0.56 -6.14; Si -0.08 2.64 -8.26; Si -2.37 1.28 -8.26; Si 2.38 1.28 -8.26; Si 2.32 -1.49 -8.27; C 5.51 0.87 6.71; Si -2.43 -1.49 -8.26; Si 0.02 -2.84 -8.26; C 6.69 0.19 6.75; Ti 4.72 -0.10 -8.26; Ti -4.78 -0.10 -8.26; Si -0.33 -1.21 10.15; Ti -0.45 1.58 10.11; Si 1.80 0.24 10.16; Si -0.02 1.30 -10.38; Si -0.04 -1.50 -10.39; Si -2.93 0.23 10.15; Ti 1.94 -2.55 10.10; Ti 2.34 -0.10 -10.43; Ti -2.40 -0.10 -10.42; Si 2.04 2.90 10.16; Si 2.31 2.63 -10.38; Si -2.43 2.63 -10.38; Ti 4.29 1.57 10.11; Si 4.43 -1.22 10.16; Ti -0.05 4.02 -10.43; Si 4.73 1.29 -10.38; Si -4.77 1.29 -10.39; Si 6.55 0.25 10.15"}, "run_times": ["r²SCAN+rVV10 stresses of the perfect crystal, for its lattice, in the DFT code (6 atoms): 131 s on 16 vCPUs (AMD EPYC).", "relaxations with the learned potential PET-OMAT, which propose the guest's sites, 3 runs (96 to 111 atoms): 33 to 261 s each on 16 vCPUs (AMD EPYC).", "r²SCAN+rVV10 relaxation, 13 runs (96 to 111 atoms): 78 to 941 s each on 8 vCPUs (AMD EPYC, AMD EPYC 9755, Intel Xeon).", "r²SCAN+rVV10 single point, with a search for lower electronic states, in the DFT code, 3 runs (96 to 111 atoms): 364 to 4,414 s each on 8 vCPUs (AMD EPYC, Intel Xeon).", "r²SCAN+rVV10 single point, with a search for lower electronic states, in the DFT code, 4 runs (96 to 111 atoms): 277 to 784 s each on 16 vCPUs (AMD EPYC, AMD EPYC 9755, Intel Xeon).", "rev-vdW-DF2 stresses of the perfect crystal, for its lattice, in the DFT code (6 atoms): 64 s on 16 vCPUs (AMD EPYC).", "rev-vdW-DF2 single point, with a search for lower electronic states, in the DFT code, 2 runs (96 to 111 atoms): 158 to 441 s each on 16 vCPUs (AMD EPYC, Intel Xeon).", "rev-vdW-DF2 single point, with a search for lower electronic states, in the DFT code, 3 runs (96 to 111 atoms): 246 to 915 s each on 8 vCPUs (AMD EPYC, Intel Xeon).", "RPBE+D4 stresses of the perfect crystal, for its lattice, in the DFT code (6 atoms): 67 s on 16 vCPUs (AMD EPYC).", "RPBE+D4 single point, with a search for lower electronic states, in the DFT code, 2 runs (96 to 111 atoms): 302 to 436 s each on 16 vCPUs (AMD EPYC 9755, Intel Xeon).", "RPBE+D4 single point, with a search for lower electronic states, in the DFT code, 3 runs (96 to 111 atoms): 325 to 750 s each on 8 vCPUs (Intel Xeon).", "r²SCAN+rVV10 single point, with a search for lower electronic states, in the DFT code, 2 runs (111 atoms): 42 to 51 s each on one H100.", "rev-vdW-DF2 single point, with a search for lower electronic states, in the DFT code, 2 runs (111 atoms): 21 to 44 s each on one H100.", "RPBE+D4 single point, with a search for lower electronic states, in the DFT code, 2 runs (111 atoms): 29 to 32 s each on one H100."]}